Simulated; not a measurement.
{"formula": "BaSrCa2Ni", "space_group": "P4/mmm", "property": "orbital make-up of the electronic states", "method": {"name": "r²SCAN, with Löwdin's projections of the states", "program": "our DFT code", "known_error": "In our tests on 61 crystals, our DFT code and VASP agreed within 0.05 eV on a centre and 1 point on a share nine times in ten, but another choice of orbitals often changes a share by 10 to 60% of itself, and typically moves a centre by 0.1 eV, or by 0.3 for an early metal's d and 0.7 for a metal's p."}, "notes": ["Our DFT code projects the states on free atoms' orbitals, made orthogonal by Löwdin's method, and our own script averages over energy, so counts and shares are approximate.", "The remaining notes are on the crystal's structure and ground state.", "r²SCAN can give a metal moments that are too large, or that the real one lacks, and can choose the wrong order."], "caution": "Some of these results are doubtful; see the notes after them.", "values": {"filled_shells": null, "shares_at_the_fermi_level_percent": null}, "structure": {"cell": {"a": 5.789, "c": 5.949}, "sites": [["Ba", "1a", 0, 0, 0], ["Sr", "1c", 0.5, 0.5, 0], ["Ca", "2e", 0, 0.5, 0.5], ["Ni", "1d", 0.5, 0.5, 0.5]], "relaxed_in": "r²SCAN", "starting_structure": "a calculated one from the Alexandria database"}, "ground_state": {"method": "r²SCAN", "program": "our DFT code", "energy_above_hull_meV_per_atom": 78, "magnetic_order": "ferromagnetic"}, "notes_on_the_results": {"notes": ["A run for this analysis departs from the ground state's: a moment differs by 0.36 μB. So one of the two isn't converged, or they are in different states. For that reason its figures, which follow, don't count as the crystal's values. Filled states per atom, of the shells that this analysis covers, with their centre, and in brackets their mean energies around the 10% and the 90% mark: Ba 5p, 6.0 electrons at −14.70 eV (−14.72 to −14.68); Ni 3d, 9.2 electrons at −1.34 eV (−1.46 to −1.14). Energies are from the Fermi level, and states are counted down to −12 eV, or −17 for Ba 5p. A shell may have gaps between its marks, and a little weight in a distant band can pull either one far out.", "A run for this analysis departs from the ground state's: a moment differs by 0.36 μB. So one of the two isn't converged, or they are in different states. For that reason its figures, which follow, don't count as the crystal's values. States at the Fermi level, per eV and per atom of each element: Ba 5d 1.062, Sr 4d 0.551, Ca 3d 0.323 and Ni 3d 0.241. So the states there are 33% Ba 5d, 17% Sr 4d, 20% Ca 3d, 7% Ni 3d and 23% in other orbitals. The d shells of Ba, Sr and Ca are wide enough to take in part of their neighbours' states, so their shares can be too high. All the states, of both spins, per eV and atom: 0.653 at the Fermi level. Below it they average 0.842 over 0.3 eV and 1.892 over 1.5 eV, and above it 0.845 and 1.146. Within 1.5 eV of the Fermi level, and averaged over about 0.1 eV, that density is highest (7.45) at −1.35 eV, and stays above half of that from −1.48 to −1.23 eV. It is lowest (0.50) at −0.90 eV."]}, "run_times": {"this_property": ["Our DFT code, r²SCAN single point with density of states, 8 runs (5 atoms, 1,584-point k-mesh for the density of states, spin-polarised): from 28 s (6×6×6 k-mesh) to 59 s (9×9×9 k-mesh) on 16 vCPUs, summing to 6.2 min.", "Of these, the runs added for the analysis of the shells (methods run: r²SCAN) used 49 vCPU-minutes.", "Of these, the runs added for the analysis of the Fermi level (methods run: r²SCAN) used 50 vCPU-minutes.", "A calculation may also rest on runs that weren't added for it."]}}